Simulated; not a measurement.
{"layers_of": "NH", "formula": "HN", "series": "Only the coverage changes.", "face": "hexagonal MoSi₂(10-11)", "about": "Part of a network of reactions for the thermal atomic layer deposition of MoSi2 on itself. The slab was cut from the crystal at rev-vdW-DF2's lattice (a = 4.612, c = 6.600 Å), and is 6.8 Å thick, with its lowest 45% of atoms held and Si outermost. In rev-vdW-DF2 it had the lowest surface energy, by only 0.7%, of 24 endings of 6 low-index faces that aren't polar, each in its smallest cell, at chemical potentials midway between those of the film's equilibria with its two neighbouring solids. In rev-vdW-DF2's tests of this slab with Cl, CO and an adatom, a finer k-mesh than the energies' moved an energy of adsorption by up to 0.02 eV (1.5%), a wider cell (where the site was the same) by 0.02 eV (1.3%), and more held layers by 0.03 eV (2.0%), where the percentages are of those energies' mean size. The solid MoSi2 of a cycle's reactions is the usual form, against which this one's static energy is +0.028 eV an atom in rev-vdW-DF2. The film is taken to be this form of the crystal, though it may grow in another, or be amorphous.", "method": "Plane-wave PAW DFT in our DFT code. rev-vdW-DF2 made the structures and vibrations, from starts that learned potentials proposed, and r²SCAN+rVV10, optB88-vdW and RPBE are single points on those structures. optB88-vdW is close kin to rev-vdW-DF2, so their agreement shows little. RPBE has no dispersion, so it binds large fragments too weakly, to the slab and to each other. A star marks what is adsorbed. Energies are electronic, with no zero-point energy unless they say so. PET-MAD ran with D3 dispersion. The slab is Mo18Si42, with its lowest 27 atoms held, in a cell of 1.07 nm² by 22.5 Å, with a dipole correction. Its k-mesh is 2×2 shifted for structures and 3×3 for energies, which are extrapolated from a Gaussian smearing of 0.2 eV. Each energy had a search for lower electronic states. rev-vdW-DF2's also tested for a magnet, and the other methods have spin only where it found one. Each layer is the lowest that was found with every copy whole and touching the slab, and with no atom of the slab over about 1.8 Å from its site. It has to repeat with the cell, so an order that doesn't fit is missed. Copies may not come within bonding distance, of about 1.25 single bonds, except by metal, Si or B atoms, or as bare P. Nothing here tests a layer against breaking up, or against a compound of the film.", "known_errors": ["Against 9 binding energies of H, O and small molecules on Ru, Rh and Ir, derived from measurements, the mean absolute error was 0.33 eV (29% of the mean size) in rev-vdW-DF2, 0.49 (43%) in r²SCAN+rVV10, 0.33 (29%) in optB88-vdW and 0.29 (25%) in RPBE. In rev-vdW-DF2, all of them were too strong. RPBE's error is mostly that of NH₃ and two alkanes, which it binds too weakly or not at all. In rev-vdW-DF2, 7 differences between them of over 0.2 eV (0.61 on average) were 25% off, and 100% had the right sign. So rev-vdW-DF2 missed our pass mark (0.2 eV and 25%, with differences under 50% off and 85% right in sign). Trends between faces are barely tested. No measured case had a halogen, a precursor or a large ligand, or was on Mo or a compound.", "Against the 7 densest layers seen in vacuum on Ru and Rh, the mean absolute error was 0.10 of a layer (17% of the mean size) in rev-vdW-DF2, 0.14 (23%) in r²SCAN+rVV10, 0.10 (17%) in optB88-vdW and 0.08 (14%) in RPBE. Ours end where one more molecule binds by under 30 kT, partly at assumed temperatures, and Cl's and Br's were 56% and 31% too dense in rev-vdW-DF2, though slow sticking may limit the measured ones. Against 2 measured falls of binding with coverage on Ru, the mean absolute error was 0.18 eV (41% of the mean size) in rev-vdW-DF2, 0.15 (34%) in r²SCAN+rVV10, 0.18 (40%) in optB88-vdW and 0.07 (16%) in RPBE. So rev-vdW-DF2 met our pass mark (20% in the layers, and 0.2 eV and 50% in the falls). No measured case was of a large ligand, or on Mo or a compound.", "For 42 random fragments and faces, a search twice as long from another seed differed by 0.010 eV a copy on average over 216 counts (4% of their mean change with coverage), and 0.24 at worst, where no atom of the slab had moved by over 0.8 Å. Where one had, it was 0.037 eV a copy on average over 69 counts (11% of their mean change with coverage), and 0.23 at worst.", "In 54 random cases with no spin in the narrower cells, VASP's r²SCAN+rVV10 gave the changes in a copy's mean energy with coverage within 0.011 eV of this program's on average (2.4% of their mean size), and 0.05 eV at worst."], "search": "At each count the learned potential PET-MAD began 80 to 112 relaxations, of ordered and random arrangements and of changes to the lowest. Another learned potential also ranked the lowest, with short anneals. DFT relaxed up to 5 of each count, and a lower one may exist.", "reaction": "NH3(g) → NH* + H2(g)", "how_to_read": "A further copy's energy is the mean for those added since the row before. Structures have z from the clean slab's highest atom. Distances between copies leave out H. Only the last listed copy vibrates, with everything else still, and it needn't be a typical one.", "clean_face_in_rev-vdW-DF2": {"sides_Å": [[10.36, 0.0], [-1.12, 10.3]], "repeats_of_its_smallest_cell": 3, "work_function_eV": 5.07, "highest_atoms_Å": "Si 7.35 4.27 -2.24; Si 4.27 0.84 -2.24; Si 0.07 7.71 -2.24; Mo 5.42 5.99 -2.35; Mo 2.34 2.56 -2.35; Mo 8.50 9.43 -2.35; Mo 9.78 3.63 -1.65; Mo 6.70 0.19 -1.65; Mo 2.50 7.06 -1.65; Mo 5.26 3.06 -1.21; Mo 1.06 9.92 -1.21; Mo 8.34 6.49 -1.21; Si 0.32 1.28 -1.00; Si 6.47 8.15 -1.00; Si 3.40 4.71 -1.00; Si 7.66 2.41 -0.60; Si 3.46 9.27 -0.60; Si 0.38 5.84 -0.60; Si 1.50 3.45 0.00; Si 8.78 0.02 0.00; Si 4.57 6.89 0.00; Si 6.31 5.17 0.00; Si 3.23 1.74 0.00; Si 9.38 8.61 0.00"}, "layers": [{"copies": 1, "per_nm²": 0.9, "each_further_copy_eV": {"rev-vdW-DF2": -0.66, "r²SCAN+rVV10": -0.64, "optB88-vdW": -0.73, "RPBE": -0.18, "range": "0.55 eV, 100% of their mean size (0.09 eV without RPBE)", "signs": "agree"}, "in_rev-vdW-DF2": {"copies_by_their_bonds": {"N to 1 Mo and 2 Si": 1}, "bonds_to_the_slab_Å": {"N–Mo": "2.25", "N–Si": "1.83 to 1.85"}, "mean_bader_charge_e": -1.39, "work_function_eV": 4.74, "largest_move_of_a_slab_atom_Å": 0.3, "the_last_copy's_wavenumbers_cm-1": "338 506 521 646 987 3405", "structure_Å": "N 6.53 3.54 0.49; H 6.16 3.21 1.39"}}, {"copies": 6, "per_nm²": 5.6, "each_further_copy_eV": {"rev-vdW-DF2": -0.68, "r²SCAN+rVV10": -0.76, "optB88-vdW": -0.74, "RPBE": -0.24, "range": "0.52 eV, 86% of their mean size (0.08 eV without RPBE)", "signs": "agree"}, "mean_of_all_copies_eV": {"rev-vdW-DF2": -0.68, "r²SCAN+rVV10": -0.74, "optB88-vdW": -0.73, "RPBE": -0.23}, "in_rev-vdW-DF2": {"copies_by_their_bonds": {"N to 1 Mo and 2 Si": 4, "N to 2 Si": 2}, "bonds_to_the_slab_Å": {"N–Mo": "2.28 to 2.41", "N–Si": "1.72 to 1.84"}, "to_the_nearest_other_copy_Å": "2.84 to 2.89", "mean_bader_charge_e": -1.47, "work_function_eV": 3.3, "largest_move_of_a_slab_atom_Å": 0.4, "the_last_copy_is_bonded": "N to 2 Si", "the_last_copy's_wavenumbers_cm-1": "231 347 544 634 978 3434", "structure_Å": "N 6.64 3.50 0.53; H 6.23 3.15 1.40; N 2.48 10.27 0.54; H 2.03 9.93 1.39; N 0.34 4.47 0.39; H -0.27 4.31 1.20; N 2.32 2.42 1.23; H 2.52 2.76 2.17; N 9.56 7.08 0.53; H 9.17 6.77 1.42; N 5.27 5.96 1.18; H 5.43 6.27 2.14"}}, {"copies": 8, "per_nm²": 7.5, "each_further_copy_eV": {"rev-vdW-DF2": -0.6, "r²SCAN+rVV10": -0.74, "optB88-vdW": -0.66, "RPBE": -0.14, "range": "0.60 eV, 112% of their mean size (0.14 eV without RPBE)", "signs": "agree"}, "mean_of_all_copies_eV": {"rev-vdW-DF2": -0.66, "r²SCAN+rVV10": -0.74, "optB88-vdW": -0.72, "RPBE": -0.21}, "in_rev-vdW-DF2": {"copies_by_their_bonds": {"N to 1 Mo and 2 Si": 5, "N to 2 Si": 3}, "bonds_to_the_slab_Å": {"N–Mo": "2.32 to 2.41", "N–Si": "1.72 to 1.82"}, "to_the_nearest_other_copy_Å": "2.77 to 2.83", "mean_bader_charge_e": -1.49, "work_function_eV": 2.93, "largest_move_of_a_slab_atom_Å": 0.49, "the_last_copy_is_bonded": "N to 1 Mo and 2 Si", "the_last_copy's_wavenumbers_cm-1": "319 552 585 627 983 3431", "structure_Å": "N 2.56 10.26 0.55; H 2.11 9.92 1.40; N 0.40 4.36 0.39; H -0.19 4.29 1.22; N 2.40 2.36 1.28; H 2.65 2.85 2.14; N 5.26 6.02 1.21; H 5.48 6.44 2.12; N 9.74 6.93 0.55; H 9.29 6.63 1.41; N 7.60 1.01 0.39; H 6.99 0.87 1.20; N 8.48 9.31 1.26; H 8.73 9.75 2.14; N 6.59 3.62 0.55; H 6.15 3.32 1.42"}}, {"copies": 10, "per_nm²": 9.4, "each_further_copy_eV": {"rev-vdW-DF2": -0.54, "r²SCAN+rVV10": -0.64, "optB88-vdW": -0.63, "RPBE": 0.03, "range": "0.67 eV, 146% of their mean size (0.10 eV without RPBE)", "signs": "too near zero to tell"}, "mean_of_all_copies_eV": {"rev-vdW-DF2": -0.63, "r²SCAN+rVV10": -0.72, "optB88-vdW": -0.7, "RPBE": -0.16}, "in_rev-vdW-DF2": {"copies_by_their_bonds": {"N to 1 Mo and 2 Si": 6, "N to 2 Si": 4}, "bonds_to_the_slab_Å": {"N–Mo": "2.32 to 2.39", "N–Si": "1.72 to 1.81"}, "to_the_nearest_other_copy_Å": "2.74 to 2.80", "mean_bader_charge_e": -1.5, "work_function_eV": 3.01, "largest_move_of_a_slab_atom_Å": 0.49, "the_last_copy_is_bonded": "N to 1 Mo and 2 Si", "the_last_copy's_wavenumbers_cm-1": "349 591 624 771 976 3361", "structure_Å": "N 1.04 4.83 0.93; H 1.73 5.26 1.55; N 8.63 9.43 1.28; H 8.39 9.02 2.18; N 6.68 3.49 0.52; H 6.25 3.15 1.38; N 2.51 10.38 0.53; H 2.07 10.07 1.39; N 9.77 7.00 0.52; H 9.36 6.68 1.40; N 5.50 5.90 1.29; H 5.15 5.34 2.08; N 3.41 7.77 0.37; H 2.78 7.73 1.17; N 2.67 2.56 1.37; H 2.38 2.08 2.22; N 7.66 0.93 0.34; H 7.04 0.90 1.15; N -0.02 2.39 0.18; H -0.63 2.21 0.99"}}, {"copies": 12, "per_nm²": 11.2, "each_further_copy_eV": {"rev-vdW-DF2": -0.22, "r²SCAN+rVV10": -0.26, "optB88-vdW": -0.28, "RPBE": 0.38, "range": "0.66 eV, 232% of their mean size (0.06 eV without RPBE)", "signs": "differ, but only by RPBE's"}, "mean_of_all_copies_eV": {"rev-vdW-DF2": -0.56, "r²SCAN+rVV10": -0.64, "optB88-vdW": -0.63, "RPBE": -0.07}, "in_rev-vdW-DF2": {"copies_by_their_bonds": {"N to 1 Mo and 2 Si": 7, "N to 2 Si": 5}, "bonds_to_the_slab_Å": {"N–Mo": "2.32 to 2.43", "N–Si": "1.74 to 1.87"}, "to_the_nearest_other_copy_Å": "2.63 to 2.85", "mean_bader_charge_e": -1.49, "work_function_eV": 3.29, "largest_move_of_a_slab_atom_Å": 0.76, "the_last_copy_is_bonded": "N to 1 Mo and 2 Si", "the_last_copy's_wavenumbers_cm-1": "363 631 651 877 1048 3251", "structure_Å": "N 8.34 1.35 0.87; H 8.98 1.76 1.56; N 8.75 9.27 1.32; H 8.41 8.78 2.16; N 6.76 3.60 0.52; H 6.36 3.28 1.41; N 5.91 6.21 1.38; H 5.71 5.76 2.28; N 2.86 2.50 1.47; H 3.29 3.42 1.69; N 3.52 7.80 0.34; H 2.84 7.81 1.11; N 9.84 6.78 0.54; H 9.37 6.46 1.40; N 3.43 5.10 0.73; H 2.53 5.45 1.08; N 2.61 10.34 0.52; H 2.24 10.05 1.42; N 0.47 4.11 0.36; H -0.15 4.11 1.17; N 6.09 9.24 0.13; H 5.51 9.04 0.94; N 0.96 1.14 0.27; H 0.60 0.67 1.11"}}, {"copies": 14, "per_nm²": 13.1, "mean_of_all_copies_eV": {"rev-vdW-DF2": -0.46, "r²SCAN+rVV10": -0.5, "optB88-vdW": -0.56, "RPBE": 0.06}, "in_rev-vdW-DF2": {"copies_by_their_bonds": {"N to 2 Si": 5, "N to 1 Mo and 2 Si": 5, "N to 2 Mo and 1 Si": 2, "N to 1 Mo and 1 Si": 1, "N to 3 Si": 1}, "bonds_to_the_slab_Å": {"N–Mo": "2.10 to 2.62", "N–Si": "1.70 to 2.00"}, "to_the_nearest_other_copy_Å": "2.63 to 2.82", "mean_bader_charge_e": -1.44, "work_function_eV": 3.1, "largest_move_of_a_slab_atom_Å": 1.38, "the_last_copy_is_bonded": "N to 2 Mo and 1 Si", "the_last_copy's_wavenumbers_cm-1": "436 501 667 845 1112 3116", "structure_Å": "N 8.93 2.27 1.63; H 8.31 2.26 2.44; N -0.96 9.91 1.82; H -0.20 10.47 2.22; N 3.63 7.96 0.15; H 3.18 7.75 1.05; N 4.52 2.52 0.89; H 4.38 3.32 1.50; N 5.26 6.06 1.19; H 5.58 6.23 2.14; N 2.22 10.31 0.49; H 1.99 9.86 1.38; N 7.61 4.68 0.68; H 7.81 5.06 1.62; N 0.78 7.49 1.36; H 0.49 7.08 2.25; N 1.67 2.23 1.28; H 1.71 2.54 2.25; N -0.31 5.40 -0.22; H -0.67 5.15 0.71; N 2.16 4.88 0.55; H 2.70 4.83 1.42; N 6.85 10.11 0.57; H 6.13 10.08 1.30; N 8.48 7.74 0.49; H 8.22 7.32 1.40; N 6.84 2.10 -0.26; H 6.33 1.84 0.60"}}, {"copies": 15, "per_nm²": 14.1, "mean_of_all_copies_eV": {"rev-vdW-DF2": -0.39, "r²SCAN+rVV10": -0.45, "optB88-vdW": -0.46, "RPBE": 0.15}, "in_rev-vdW-DF2": {"copies_by_their_bonds": {"N to 1 Mo and 2 Si": 8, "N to 2 Si": 5, "N to 1 Mo and 1 Si": 1, "N to 2 Mo and 1 Si": 1}, "bonds_to_the_slab_Å": {"N–Mo": "2.16 to 2.49", "N–Si": "1.71 to 1.90"}, "to_the_nearest_other_copy_Å": "2.55 to 2.83", "mean_bader_charge_e": -1.45, "work_function_eV": 3.29, "largest_move_of_a_slab_atom_Å": 0.9, "the_last_copy_is_bonded": "N to 2 Si", "the_last_copy's_wavenumbers_cm-1": "333 546 578 679 906 3393", "structure_Å": "N 6.12 6.07 1.28; H 6.72 6.87 1.51; N 7.85 3.79 1.29; H 7.31 3.51 2.12; N 2.82 10.33 0.55; H 2.28 9.96 1.34; N 3.76 7.67 0.25; H 3.21 7.69 1.12; N 0.26 3.69 0.60; H -0.43 3.53 1.35; N 8.70 1.14 1.15; H 9.43 1.28 1.84; N 1.04 0.92 0.27; H 0.76 0.35 1.07; N 6.09 9.24 0.02; H 5.50 9.01 0.83; N 0.70 8.63 0.63; H 1.36 7.86 0.66; N 9.53 6.27 1.01; H 8.94 5.81 1.71; N 8.39 8.84 1.46; H 8.68 9.17 2.39; N 1.77 5.78 -0.13; H 2.12 5.95 0.83; N 6.65 1.74 -0.25; H 6.35 1.30 0.62; N 4.17 4.68 0.32; H 3.90 4.26 1.22; N 2.89 2.49 1.46; H 2.71 1.95 2.31"}}, {"copies": 17, "per_nm²": 15.9, "mean_of_all_copies_eV": {"rev-vdW-DF2": -0.38, "r²SCAN+rVV10": -0.43, "optB88-vdW": -0.49, "RPBE": 0.15}, "in_rev-vdW-DF2": {"copies_by_their_bonds": {"N to 2 Si": 10, "N to 1 Mo and 2 Si": 4, "N to 2 Mo and 1 Si": 3}, "bonds_to_the_slab_Å": {"N–Mo": "2.08 to 2.39", "N–Si": "1.71 to 1.92"}, "to_the_nearest_other_copy_Å": "2.43 to 2.87", "mean_bader_charge_e": -1.45, "work_function_eV": 3.12, "largest_move_of_a_slab_atom_Å": 1.6, "the_last_copy_is_bonded": "N to 2 Si", "the_last_copy's_wavenumbers_cm-1": "352 477 582 711 1050 3414", "structure_Å": "N 2.28 8.61 -0.20; H 1.73 8.34 0.65; N 3.20 5.80 0.01; H 2.82 5.49 0.92; N 5.58 5.35 1.25; H 5.22 5.36 2.21; N 4.46 0.21 1.44; H 4.63 0.12 2.44; N 0.33 7.21 1.41; H 0.65 7.12 2.38; N 7.97 6.62 2.21; H 8.04 6.57 3.23; N 6.41 1.89 -0.14; H 5.96 1.55 0.73; N 1.45 4.72 1.52; H 0.90 4.79 2.38; N 3.46 2.76 0.44; H 4.08 3.14 1.18; N 8.90 1.39 0.99; H 8.77 1.30 2.00; N 1.96 1.72 2.04; H 1.17 1.24 2.47; N -1.48 9.25 1.47; H -0.55 9.60 1.70; N 7.92 3.85 1.42; H 7.93 3.53 2.39; N 9.76 5.16 -0.23; H 9.43 4.68 0.62; N 0.53 2.66 -0.12; H -0.19 2.28 0.60; N 6.49 9.46 0.11; H 6.03 9.31 1.02; N 4.50 7.92 1.08; H 5.11 8.01 1.90"}}, {"copies": 18, "per_nm²": 16.9, "mean_of_all_copies_eV": {"rev-vdW-DF2": -0.23, "r²SCAN+rVV10": -0.28, "optB88-vdW": -0.33, "RPBE": 0.31}, "in_rev-vdW-DF2": {"copies_by_their_bonds": {"N to 2 Si": 8, "N to 1 Mo and 2 Si": 6, "N to 2 Mo and 1 Si": 2, "N to 1 Mo and 1 Si": 2}, "bonds_to_the_slab_Å": {"N–Mo": "2.08 to 2.53", "N–Si": "1.65 to 1.88"}, "to_the_nearest_other_copy_Å": "2.45 to 2.75", "mean_bader_charge_e": -1.45, "work_function_eV": 2.59, "largest_move_of_a_slab_atom_Å": 1.55, "the_last_copy_is_bonded": "N to 1 Mo and 2 Si", "the_last_copy's_wavenumbers_cm-1": "431 543 705 1015 1070 2693", "structure_Å": "N 0.07 2.54 -0.02; H -0.68 2.17 0.59; N 8.28 9.32 2.40; H 7.83 9.08 3.28; N 2.20 8.67 -0.13; H 1.50 8.37 0.59; N 0.16 7.38 1.50; H 0.85 7.68 2.20; N 1.42 1.86 2.21; H 0.72 1.43 2.82; N 8.21 1.44 1.14; H 8.38 1.97 2.00; N 6.31 9.38 0.07; H 5.52 9.13 0.68; N 7.90 7.09 0.71; H 7.22 6.72 1.38; N 3.43 -0.02 2.05; H 3.74 0.34 2.95; N 2.71 2.59 0.24; H 3.60 3.03 0.53; N 9.56 5.15 -0.21; H 9.10 4.78 0.64; N 5.25 0.58 0.12; H 5.81 1.02 0.87; N 4.22 8.14 1.43; H 4.83 8.16 2.25; N 6.55 3.38 0.45; H 6.11 3.11 1.34; N 1.11 4.79 1.52; H 1.11 5.04 2.51; N 3.16 5.83 0.13; H 2.64 5.47 0.94; N 5.64 5.77 1.35; H 5.24 5.20 2.09; N -1.41 9.51 0.05; H -0.58 10.13 0.28"}}, {"copies": 20, "per_nm²": 18.7, "mean_of_all_copies_eV": {"rev-vdW-DF2": -0.16, "r²SCAN+rVV10": -0.21, "optB88-vdW": -0.26, "RPBE": 0.39}, "in_rev-vdW-DF2": {"copies_by_their_bonds": {"N to 2 Si": 9, "N to 1 Mo and 2 Si": 7, "N to 2 Mo and 1 Si": 2, "N to 1 Mo and 1 Si": 1, "N to 2 Mo and 2 Si": 1}, "bonds_to_the_slab_Å": {"N–Mo": "2.06 to 2.45", "N–Si": "1.67 to 2.23"}, "to_the_nearest_other_copy_Å": "2.41 to 2.78", "mean_bader_charge_e": -1.47, "work_function_eV": 2.63, "largest_move_of_a_slab_atom_Å": 1.56, "the_last_copy_is_bonded": "N to 1 Mo and 2 Si", "the_last_copy's_wavenumbers_cm-1": "414 614 773 901 1237 3257", "structure_Å": "N 7.74 7.30 0.43; H 7.26 6.77 1.20; N -0.22 7.13 1.81; H 0.39 7.46 2.57; N 6.70 3.36 0.49; H 6.32 3.03 1.38; N 8.12 1.41 1.19; H 8.32 2.02 1.99; N 6.28 5.74 1.74; H 6.08 5.05 2.47; N 2.33 3.37 -0.30; H 3.22 2.81 0.03; N 1.76 8.39 -0.03; H 1.00 8.01 0.52; N 3.76 4.99 1.40; H 3.08 5.04 2.16; N 1.97 1.89 2.00; H 1.44 1.40 2.72; N -1.48 9.57 0.20; H -0.64 10.16 0.36; N 8.03 9.17 2.47; H 7.51 8.82 3.27; N 6.15 9.42 0.14; H 5.35 9.23 0.76; N 4.36 2.02 0.59; H 4.51 2.65 1.39; N 4.17 7.82 1.64; H 4.09 7.89 2.66; N 4.80 -0.34 -0.55; H 5.02 0.55 -0.03; N 2.51 9.96 2.05; H 3.12 10.29 2.80; N 10.36 2.29 -0.03; H 9.59 1.90 0.54; N 9.46 4.96 -0.07; H 8.89 4.39 0.56; N 0.56 4.30 1.98; H 1.00 4.36 2.90; N 1.73 5.98 0.12; H 2.19 6.58 0.82"}}], "denser_layers": "With 21 copies PET-MAD's relaxations left no such layer: two copies came within bonding distance (23 starts); one of the slab's atoms left its site (9 starts). DFT didn't try that count. So the last row is where the search ended, and a real layer may saturate before or after it.", "unevenness": "In rev-vdW-DF2 these counts lie above patches of a thinner and a denser layer: 15 (0.74 eV a cell), 18 (1.26 eV a cell). Either the copies gather into islands, or the denser layer rebuilds the face, or the cell or the search missed a lower arrangement.", "lower_structures": ["In rev-vdW-DF2, with 20 in the cell, a start in which one of the slab's atoms left its site ended 0.63 eV a cell lower, so that layer is at best metastable."], "whether_the_methods_agree_on_further_copies": {"margin_eV": 0.05, "on_each_member's_sign": {"agree": 3, "disagree": 1, "too_close_to_tell": 1}, "on_each_pair's_order": {"agree": 5, "disagree": 1, "too_close_to_tell": 4}}, "doubts": ["Some of these results are doubtful; see the notes after them."], "notes_on_the_results": {"doubts": ["With 14, 15, 17, 18, 20 in the cell, atoms of the slab move by up to 1.6 Å, which the listed structures don't show. So those energies include a lifting of atoms or a rebuilding of the face, which wasn't searched for itself. They can lie several eV a cell above the lowest, so no further copy's energy is listed between such a row and the next."]}, "run_times": ["a search for a fragment's layers with the learned potential PET-MAD (108 atoms): 3,642 s on 16 vCPUs (Intel Xeon).", "anneals by molecular dynamics, and relaxations with a learned potential, and not DFT, 10 runs (62 to 100 atoms): 100 to 217 s each on one shared H100.", "relaxations with a learned potential, and not DFT, 10 runs (62 to 100 atoms): 1 to 3 s each on one shared H100.", "rev-vdW-DF2 relaxation of a slab in our DFT code, 41 runs (60 to 100 atoms): 30 to 320 s each on 16 vCPUs (AMD EPYC, Intel Xeon).", "rev-vdW-DF2 single point on a slab in our DFT code, with a search for lower electronic states, 12 runs (60 to 100 atoms): 17 to 401 s each on 16 vCPUs (AMD EPYC, Intel Xeon).", "r²SCAN+rVV10 single point on a slab in our DFT code, with a search for lower electronic states, 11 runs (60 to 100 atoms): 61 to 265 s each on 16 vCPUs (AMD EPYC, Intel Xeon).", "optB88-vdW single point on a slab in our DFT code, with a search for lower electronic states, 11 runs (60 to 100 atoms): 25 to 101 s each on 16 vCPUs (AMD EPYC, Intel Xeon).", "RPBE single point on a slab in our DFT code, with a search for lower electronic states, 11 runs (60 to 100 atoms): 18 to 77 s each on 16 vCPUs (AMD EPYC, Intel Xeon).", "rev-vdW-DF2 force constants of an adsorbate by finite differences in our DFT code, 10 runs (62 to 100 atoms): 110 to 280 s each on 16 vCPUs (AMD EPYC, Intel Xeon)."]}